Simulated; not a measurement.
{"formula": "RuP2", "space_group": "Pnnm", "property": "Seebeck coefficient against doping and temperature", "of": {"carriers": "holes"}, "method": {"name": "Boltzmann equation at a constant relaxation time, on r²SCAN's bands with spin–orbit coupling", "program": "The DFT code and BoltzTraP2 26.3.1", "known_error": "In our tests on 18 doped crystals with gaps under 1 eV in r²SCAN, it missed 76 measured coefficients by 24 μV/K in the median, and nine in ten by under 100."}, "notes": ["BoltzTraP2 interpolated the bands from 531 k-points that symmetry leaves distinct, and misses further points near the edges by about 2 meV.", "Each mass is that of one parabolic band with as many holes and the same conductivity or Seebeck coefficient. Those are of the holes alone, and count the undoped crystal's own among them.", "The values without an axis are for grains of all orientations side by side.", "While one sign of carrier conducts, the coefficient depends on how the relaxation time changes with energy, and not on its length. The second set of values has scattering in proportion to the density of states, which in doped crystals missed measurements by more, nearly always falling short, and sometimes had the wrong sign.", "Doping only moves the Fermi level in the static crystal's bands, which is crude at 10²¹ per cm³. Phonon drag and polarons are left out, and whether the crystal can be so doped or so heated isn't calculated."], "caution": "Some of these results are doubtful; see the notes after them.", "structure": {"cell": {"a": 5.116, "b": 5.902, "c": 2.896}, "sites": [["Ru", "2a", 0, 0, 0], ["P", "4g", 0.1628, 0.3736, 0]], "relaxed_in": "r²SCAN", "starting_structure": "a measured one from the Crystallography Open Database"}, "values": {"net_doping_per_cm3": [1e+18, 1e+19, 1e+20, 1e+21], "seebeck_coefficient_microvolt_per_K": {"300 K": [513, 318, 146, 66], "600 K": [582, 442, 257, 126], "900 K": [142, 396, 338, 177]}, "seebeck_coefficient_with_scattering_by_density_of_states_microvolt_per_K": {"300 K": [443, 250, 86, -16], "600 K": [491, 346, 158, 10], "900 K": [37, 273, 221, 55]}, "seebeck_coefficient_by_axis_microvolt_per_K": {"a": {"300 K": [512, 317, 144, 65], "600 K": [544, 437, 251, 115], "900 K": [-10, 313, 321, 156]}, "b": {"300 K": [519, 324, 151, 71], "600 K": [624, 454, 268, 141], "900 K": [365, 483, 359, 199]}, "c": {"300 K": [506, 311, 140, 61], "600 K": [567, 432, 246, 115], "900 K": [82, 361, 323, 162]}}, "conductivity_over_relaxation_time_1e18_per_ohm_m_s": {"300 K": [0.079, 0.79, 7.5, 49], "600 K": [0.069, 0.63, 5.9, 43], "900 K": [0.38, 0.59, 4.4, 35]}, "conductivity_over_relaxation_time_by_axis_1e18_per_ohm_m_s": {"a": {"300 K": [0.073, 0.72, 6.9, 44], "600 K": [0.064, 0.56, 5.3, 37], "900 K": [0.41, 0.55, 3.8, 29]}, "b": {"300 K": [0.089, 0.89, 8.8, 62], "600 K": [0.082, 0.75, 7.3, 56], "900 K": [0.37, 0.72, 5.7, 48]}, "c": {"300 K": [0.075, 0.74, 6.9, 41], "600 K": [0.062, 0.56, 5.2, 35], "900 K": [0.34, 0.51, 3.6, 28]}}, "undoped_seebeck_coefficient_microvolt_per_K": {"300 K": 414, "600 K": 197, "900 K": 91}, "undoped_seebeck_coefficient_with_scattering_by_density_of_states_microvolt_per_K": {"300 K": 514, "600 K": 156, "900 K": -7}, "undoped_seebeck_coefficient_by_axis_microvolt_per_K": {"a": {"300 K": 80, "600 K": 7, "900 K": -61}, "b": {"300 K": 833, "600 K": 466, "900 K": 328}, "c": {"300 K": 422, "600 K": 158, "900 K": 29}}, "undoped_conductivity_over_relaxation_time_1e18_per_ohm_m_s": {"300 K": 2.1e-05, "600 K": 0.026, "900 K": 0.37}, "undoped_conductivity_over_relaxation_time_by_axis_1e18_per_ohm_m_s": {"a": {"300 K": 2.4e-05, "600 K": 0.03, "900 K": 0.42}, "b": {"300 K": 1.9e-05, "600 K": 0.025, "900 K": 0.35}, "c": {"300 K": 2e-05, "600 K": 0.024, "900 K": 0.34}}, "undoped_carriers_of_each_sign_per_cm3": {"300 K": 180000000000000.0, "600 K": 2.6e+17, "900 K": 4.5e+18}, "fermi_level_below_the_valence_band_top_eV": {"300 K": [-0.09, -0.02, 0.06, 0.21], "600 K": [-0.24, -0.12, 0.0, 0.17], "900 K": [-0.32, -0.25, -0.08, 0.12]}, "conductivity_mass_in_electron_masses": {"300 K": [0.36, 0.36, 0.37, 0.57], "600 K": [0.45, 0.45, 0.47, 0.66], "900 K": [0.63, 0.63, 0.65, 0.81]}, "seebeck_mass_in_electron_masses": {"300 K": [1.2, 1.2, 1.3, 2.3], "600 K": [1.6, 1.6, 1.7, 2.4], "900 K": [2.1, 2.1, 2.2, 2.6]}, "highest_power_factor_over_relaxation_time_1e10_W_per_m_K2_s": {"300 K": 22, "600 K": 68, "900 K": 110}, "doping_at_that_power_factor_per_cm3": {"300 K": 1e+21, "600 K": 1e+21, "900 K": 1e+21}, "seebeck_coefficient_at_that_power_factor_microvolt_per_K": {"300 K": 66, "600 K": 126, "900 K": 177}, "with_a_coefficient_of_at_least_100_microvolt_per_K": {"highest_power_factor_over_relaxation_time_1e10_W_per_m_K2_s": {"300 K": 17}, "doping_at_that_power_factor_per_cm3": {"300 K": 2e+20}, "seebeck_coefficient_at_that_power_factor_microvolt_per_K": {"300 K": 100}}, "gap_of_these_bands_eV": 0.63}, "ground_state": {"method": "r²SCAN", "program": "dft", "energy_above_hull_meV_per_atom": 0, "magnetic_order": "none"}, "notes_on_the_results": {"notes": ["The undoped crystal's own electrons and holes change the coefficient by 10 μV/K or more up to 10¹⁸ per cm³ at 600 K and up to 10¹⁹ at 900 K, and the second set's often at heavier doping and lower temperature too. Those values hang on the gap, and on giving electrons and holes the same relaxation time. r²SCAN usually makes a gap too narrow. HSE06 gives these bands a gap of 1.05 eV.", "The bands have a gap of 0.63 eV, against a gap of 0.62 eV without spin–orbit coupling.", "Within 0.3 eV of their top, the valence bands have maxima at a point near k = (0.5, 0.5, 0.14) (2 valleys, shared by 2 bands), at the zone-boundary point k = (0, 0.5, 0.5) (one valley, 0.01 eV lower), at the zone-boundary point k = (0, 0.5, 0.5) (one valley, 0.04 eV lower), at a point near k = (0, 0.48, 0.17) (2 valleys, 0.16 eV lower) and further off at other points. Here k is in the reciprocal axes of the conventional cell. Valleys with a barrier of under 15 meV between them count as one.", "The undoped values hang on the gap, and the coefficient above all on the assumption that electrons and holes have the same relaxation time. At 900 K the two sets disagree even in its sign, so the bands alone don't settle it. At 300 K they hold only for a perfect crystal, since a real one's defects can outnumber so few carriers. At 300 K the coefficient can be tens of μV/K off, since the sums count no state over 18 kT from the Fermi level.", "The highest power factor is sought among the dopings of 10¹⁷ to 10²¹ per cm³ that give the coefficient the carriers' own sign, and leave the Fermi level within 0.5 eV of the gap. At 300, 600 and 900 K it is still rising at one of those limits. At 300 K its coefficient is under 100 μV/K in size, so the carriers' own conduction of heat would leave a poor thermoelectric.", "The remaining notes are on the crystal's structure and ground state.", "At its size, the gap in r²SCAN is typically 20 to 40% too narrow, by our tests, and can be under half the real one."]}, "run_times": {"this_property": ["r²SCAN+SOC single point with band energies, 4 runs (6 atoms, 216 k-points): from 5 s (bands at 38 k-points) to 17 s (bands at 90 k-points) on 16 vCPUs (AMD EPYC), summing to 53 s.", "BoltzTraP2, band interpolation and Boltzmann transport (6 atoms, 6 bands, 531 irreducible k-points): 37 s on 4 vCPUs (AMD EPYC).", "BoltzTraP2, band interpolation and search for valleys (6 atoms, 6 bands, 531 irreducible k-points): 29 s on 4 vCPUs (AMD EPYC).", "Together these used 19 vCPU-minutes."]}}